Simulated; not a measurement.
{"formula": "BaSr2Ag9", "space_group": "R-3m", "property": "orbital make-up of the electronic states", "method": {"name": "r²SCAN, with Löwdin's projections of the states", "program": "our DFT code", "known_error": "In our tests on 61 crystals, our DFT code and VASP agreed within 0.05 eV on a centre and 1 point on a share nine times in ten, but another choice of orbitals often changes a share by 10 to 60% of itself, and typically moves a centre by 0.1 eV, or by 0.3 for an early metal's d and 0.7 for a metal's p."}, "notes": ["Our DFT code projects the states on free atoms' orbitals, made orthogonal by Löwdin's method, and our own script averages over energy, so counts and shares are approximate.", "A shell's centre is the mean energy of the middle 80% of its filled states, over all its element's atoms, and its marks are the means around their 10% and 90% points. Its count includes its share of the bonds, so a formally empty shell has one too.", "Energies are from the Fermi level, and states are counted down to −12 eV, or −17 for Ba 5p. A shell may have gaps between its marks, so its centre is a mean and needn't be a level. Weight in a distant band can pull a mark far out, and the centre too.", "Densities of states are of both spins, and are converged to about 5%, except beside narrow peaks and in dips. Those at the Fermi level are averaged over about 0.1 eV, so beside a steep edge they take in its tail.", "The empty d shells of Ba and Sr are projected on for the shares, and not for the counts.", "The d shells of Ba and Sr are wide enough to take in part of the neighbours' states, so their weight at the Fermi level can be too high.", "These states are calculated without spin–orbit coupling, which would split Ba 5p."], "caution": "Some of these results are doubtful; see the notes after them.", "structure": {"cell": {"a": 5.875, "c": 28.072}, "sites": [["Ba", "3a", 0, 0, 0], ["Sr", "6c", 0, 0, 0.1428], ["Ag", "3b", 0, 0, 0.5], ["Ag", "6c", 0, 0, 0.3324], ["Ag", "18h", 0.167, 0.833, 0.2504]], "relaxed_in": "r²SCAN", "starting_structure": "a calculated one from the Alexandria database"}, "values": {"filled_shells": {"Ba 5p": {"electrons_per_atom": 6.0, "centre_eV": -14.1, "lower_mark_eV": -14.1, "upper_mark_eV": -14.1}, "Ag 4d": {"electrons_per_atom": 9.9, "centre_eV": -4.83, "lower_mark_eV": -5.8, "upper_mark_eV": -3.8}}, "states_at_the_fermi_level_per_eV_per_atom": 0.45, "mean_states_per_eV_per_atom_in_ranges_from_the_fermi_level": {"−1.5 to 0 eV": 0.34, "−0.3 to 0 eV": 0.51, "0 to 0.3 eV": 0.32, "0 to 1.5 eV": 0.51}, "shares_at_the_fermi_level_percent": {"Sr 4d": 28, "Ba 5d": 16, "Ag 4d": 10, "the rest": 46}, "states_at_the_fermi_level_per_eV_per_atom_of_its_element": {"Ba 5d": 0.86, "Sr 4d": 0.75, "Ag 4d": 0.062}}, "ground_state": {"method": "r²SCAN", "program": "our DFT code", "energy_above_hull_meV_per_atom": 38, "magnetic_order": "none"}, "notes_on_the_results": {"notes": ["Within 1.5 eV of the Fermi level the density of states, per eV and atom and averaged over about 0.1 eV, is highest (0.60) at +1.15 eV. Within 1.5 eV of the Fermi level it is lowest (0.23) at the lower end of that range.", "The rest of the states lies in shells that aren't named, such as most elements' outer s, or in no orbital, as between the atoms. At the Fermi level it is so large that the named shells are a poor description. Most metals' empty p shells aren't projected on, so their neighbours' counts and shares take in part of that weight."]}, "run_times": {"this_property": ["Our DFT code, r²SCAN single point with density of states, 2 runs (12 atoms, 7×7×7 k-mesh, 13×13×13 k-mesh for the density of states): 37 to 58 s each on 16 vCPUs (AMD EPYC).", "Of these, the runs added for the analysis of the shells (methods run: r²SCAN) used 9.9 vCPU-minutes.", "Of these, the runs added for the analysis of the Fermi level (methods run: r²SCAN) used 15 vCPU-minutes.", "A calculation may also rest on runs that weren't added for it."]}}